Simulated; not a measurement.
{"material": "Be(0001) on YOF(0001) (rhombohedral oxyfluoride structure)", "family": "metal films on oxides and halides", "design": {"metal": "Be(0001)", "substrate": "YOF(0001)"}, "interface": "Be(0001) on YOF(0001) (rhombohedral oxyfluoride structure)", "metal_structure": "hcp", "model": "A clean film on a clean face, at 0 K. It is strained to a common cell with at least six of its atoms to a layer, and never to a smaller one or a multiple of that, even where the two lattices match, so it usually meets the face at many different sites. The work of adhesion is the work to part them, or twice the metal's surface energy if that is less. The contact angle follows from it by the Young–Dupré equation.", "method": "r²SCAN+rVV10 with PAW at 450 eV, in the DFT code. The learned potential PET-MAD searched for the face's reconstruction and the film's placing, and DFT relaxed the lowest that it found, with the ceramic's lower half held and the film's outer layers rigid. There is no dipole correction. Each material's crystal and surface energy, and an insulator's band edges, were calculated once beforehand, and aren't among this design's timed runs.", "check_against_measurements": {"summary": "The work of adhesion was compared with published wetting, mostly read at second hand (Harding 1970, Ogino 1973, Li 1992, Gladkikh 2015, and others). Nearly all is of liquid drops, whose works were divided by 0.78, the median ratio of the liquids' measured tensions to the calculated surface energies. On 46 pairs, changes were 0.73 J/m² off, against 0.84 for predicting none, but changes of substrate alone were no better than predicting none, and Fe, Co and Ni on silica came out about 1 J/m² too low. So the least change is supported only for a change of metal. A single contact angle, fitted to all pairs, does better, at 0.60. Pairs that reacted in the laboratory were left out, though some are allowed here, such as Ti on MgO. The angle was not scored, and the height and the barrier are unchecked. Three pairs that were found later, on Y₂O₃ and BaTiO₃, were missed by 0.4 to 0.6 J/m², and leave those figures nearly as they are. Only 16 of the listed crystals were compared, so the rest are unchecked, as are films of Sb, Bi and compounds.", "properties": {"work of adhesion": {"bar": "missed, with an error in a change of 0.73 J/m² where at most 0.45 was allowed, and 73% of signs right where 80% were needed", "least_change_taken_as_resolved": "0.8 J/m²"}}, "failed": {"a work of adhesion's change between two substrates": "an error in a change of 0.68 J/m², against a bar of 0.45 and 0.60 for predicting no change"}}, "work_of_adhesion_J_per_m2": 0.35, "work_to_part_J_per_m2": 0.35, "work_to_part_before_sides_relax_J_per_m2": 0.76, "work_to_part_by_PET_MAD_J_per_m2": 0.21, "given_back_as_sides_relax_J_per_m2": {"film": 0.26, "ceramic": 0.15}, "contact_angle_degrees": 145, "metal_surface_energy_J_per_m2": 1.99, "ceramic_surface_energy_mean_of_both_faces_J_per_m2": 0.68, "first_layer_above_highest_ceramic_atom_angstrom": 2.22, "first_layer_to_nearest_ceramic_atom": {"Be–F": {"least_angstrom": 1.62, "mean_angstrom": 2.94, "film_atoms": 19, "film_atoms_near_the_least": 2, "near_means_within_angstrom": 0.35}, "Be–Y": {"least_angstrom": 3.56, "mean_angstrom": 3.88, "film_atoms": 19, "film_atoms_near_the_least": 10, "near_means_within_angstrom": 0.35}, "Be–O": {"least_angstrom": 3.98, "mean_angstrom": 4.41, "film_atoms": 19, "film_atoms_near_the_least": 5, "near_means_within_angstrom": 0.35}}, "in_the_top_angstrom_of_a_cell_of_the_bare_face": "1 F", "area_angstrom2": 86.9, "film_principal_strains": [0.0168, 0.0168], "angle_as_laid_between_film_shortest_in_plane_bond_and_face_shortest_repeat_degrees": 17.5, "k_mesh": [3, 3, 1], "electron_barrier_with_HSE06_edges_eV": 3.35, "ceramic_HSE06_gap_on_its_mesh_eV": 6.66, "barrier_range_over_the_middle_atoms_eV": 0.19, "barrier_definition": "The bulk's HSE06 conduction edge, lined up on the electrostatic potential at the slab's middle atoms, less the slab's r²SCAN+rVV10 Fermi level. The range is the span of those atoms' line-ups. That span is between single sites of a thin, relaxed slab, and isn't the mean's error. In 173 test designs the innermost atoms alone moved the mean by at most about 0.25 eV.", "bulk_HSE06_and_r2SCAN_edges_seconds_on_16_CPUs": 13, "crystals": ["YOF is indexed in R-3m, with a = 3.786 Å, c = 18.834 Å, as DFT relaxed it. It started from the Crystallography Open Database's entry 2106385, which PET-MAD relaxed first."], "structure_relaxed_by_PET_MAD": {"cell_angstrom": [[-1.893, 9.836, 0.0], [-7.572, -6.558, 0.0], [0.0, 0.0, 30.254]], "elements": ["F", "F", "F", "F", "F", "F", "F", "Y", "Y", "Y", "Y", "Y", "Y", "Y", "O", "O", "O", "O", "O", "O", "O", "O", "O", "O", "O", "O", "O", "O", "Y", "Y", "Y", "Y", "Y", "Y", "Y", "F", "F", "F", "F", "F", "F", "F", "F", "F", "F", "F", "F", "F", "F", "Y", "Y", "Y", "Y", "Y", "Y", "Y", "O", "O", "O", "O", "O", "O", "O", "O", "O", "O", "O", "O", "O", "O", "Y", "Y", "Y", "Y", "Y", "Y", "Y", "F", "F", "F", "F", "F", "F", "F", "Be", "Be", "Be", "Be", "Be", "Be", "Be", "Be", "Be", "Be", "Be", "Be", "Be", "Be", "Be", "Be", "Be", "Be", "Be", "Be", "Be", "Be", "Be", "Be", "Be", "Be", "Be", "Be", "Be", "Be", "Be", "Be", "Be", "Be", "Be", "Be", "Be", "Be", "Be", "Be", "Be", "Be", "Be", "Be", "Be", "Be", "Be", "Be", "Be", "Be", "Be", "Be", "Be", "Be", "Be", "Be", "Be", "Be", "Be", "Be", "Be", "Be", "Be", "Be", "Be", "Be", "Be", "Be", "Be", "Be", "Be", "Be", "Be", "Be", "Be", "Be"], "positions_angstrom": [[-7.573, -0.001, 5.5], [-5.68, 3.278, 5.5], [-3.787, 6.556, 5.5], [-5.68, -3.28, 5.5], [-3.787, -0.001, 5.5], [-1.894, 3.278, 5.5], [-1.894, 9.835, 5.5], [-5.68, 1.092, 6.562], [-3.786, 4.37, 6.562], [-1.894, 7.649, 6.562], [-3.786, -2.187, 6.562], [-1.894, 1.092, 6.562], [-7.572, -2.187, 6.562], [-7.572, 4.37, 6.562], [-3.787, 2.185, 7.126], [-1.894, 5.464, 7.126], [-7.573, 2.185, 7.126], [-1.894, -1.094, 7.126], [-7.573, -4.373, 7.126], [-5.68, -1.094, 7.126], [-5.68, 5.464, 7.126], [-5.679, 1.092, 8.813], [-3.786, 4.371, 8.813], [-1.893, 7.65, 8.813], [-3.786, -2.187, 8.813], [-1.893, 1.092, 8.813], [-7.572, -2.187, 8.813], [-7.572, 4.371, 8.813], [-3.786, 2.185, 9.375], [-1.893, 5.464, 9.375], [-7.572, 2.185, 9.375], [-1.893, -1.094, 9.375], [-7.572, -4.372, 9.375], [-5.679, -1.094, 9.375], [-5.679, 5.464, 9.375], [-7.572, 0.0, 10.426], [-5.679, 3.279, 10.426], [-3.786, 6.558, 10.426], [-5.679, -3.279, 10.426], [-3.786, 0.0, 10.426], [-1.893, 3.279, 10.426], [0.0, 0.0, 10.426], [-3.781, 2.204, 11.838], [-1.899, 5.477, 11.833], [-7.569, 2.189, 11.83], [-1.902, -1.099, 11.845], [-7.576, -4.377, 11.836], [-5.678, -1.1, 11.824], [-5.675, 5.45, 11.847], [-7.567, 0.009, 12.836], [-5.667, 3.277, 12.857], [-3.787, 6.572, 12.884], [-5.702, -3.299, 12.859], [-3.791, -0.014, 12.853], [-1.884, 3.286, 12.866], [-1.907, 9.836, 12.878], [-5.663, 1.086, 13.423], [-3.756, 4.395, 13.475], [-1.886, 7.665, 13.445], [-3.823, -2.215, 13.441], [-1.904, 1.098, 13.432], [-7.574, -2.173, 13.422], [-7.588, 4.341, 13.447], [-7.565, 0.01, 15.099], [-5.657, 3.275, 15.103], [-3.787, 6.644, 15.179], [-5.746, -3.327, 15.15], [-3.76, -0.032, 15.124], [-1.829, 3.25, 15.174], [-1.956, 9.844, 15.217], [-5.66, 1.092, 15.683], [-3.774, 4.39, 15.715], [-1.841, 7.633, 15.702], [-3.859, -2.226, 15.692], [-1.952, 1.104, 15.69], [-7.568, -2.129, 15.684], [-7.532, 4.32, 15.694], [-3.796, 2.2, 16.681], [-1.882, 5.48, 16.676], [-7.538, 2.167, 16.681], [-2.132, -0.998, 17.087], [-7.442, -4.449, 17.084], [-5.69, -1.082, 16.669], [-5.678, 5.44, 16.66], [-8.634, 7.552, 19.361], [-10.809, 6.882, 19.372], [-9.16, 5.306, 18.658], [-7.408, 3.773, 19.349], [-11.323, 4.593, 19.37], [-9.6, 3.048, 19.36], [-7.919, 1.506, 19.303], [-15.671, 3.249, 19.343], [-13.494, 3.921, 19.348], [-11.76, 2.358, 18.665], [-10.074, 0.811, 19.364], [-10.283, 9.098, 19.337], [-13.981, 1.648, 19.341], [-12.298, 0.121, 19.356], [-10.621, -1.425, 19.346], [-14.494, -0.568, 19.332], [-12.794, -2.131, 19.333], [-12.976, 6.17, 19.301], [-13.284, -4.365, 19.366], [-9.905, 7.824, 21.18], [-12.1, 7.139, 21.171], [-10.405, 5.583, 21.146], [-8.716, 4.036, 21.166], [-12.593, 4.888, 21.156], [-10.896, 3.349, 21.167], [-9.216, 1.797, 21.173], [-9.407, 10.078, 21.17], [-14.783, 4.207, 21.176], [-13.088, 2.652, 21.161], [-11.399, 1.108, 21.153], [-9.705, -0.452, 21.154], [-15.283, 1.96, 21.144], [-13.59, 0.413, 21.167], [-11.905, -1.14, 21.167], [-8.217, 6.276, 21.165], [-14.101, -1.826, 21.162], [-12.394, -3.385, 21.167], [-7.026, 2.489, 21.147], [-8.614, 7.543, 22.969], [-10.806, 6.852, 22.969], [-9.112, 5.299, 22.969], [-7.419, 3.746, 22.969], [-11.304, 4.609, 22.969], [-9.611, 3.056, 22.969], [-7.917, 1.503, 22.969], [-15.688, 3.229, 22.969], [-13.496, 3.919, 22.969], [-11.802, 2.366, 22.969], [-10.109, 0.813, 22.969], [-10.308, 9.096, 22.969], [-13.994, 1.676, 22.969], [-12.301, 0.122, 22.969], [-10.607, -1.431, 22.969], [-14.492, -0.568, 22.969], [-12.799, -2.121, 22.969], [-12.998, 6.162, 22.969], [-13.297, -4.364, 22.969], [-9.909, 7.83, 24.754], [-12.101, 7.14, 24.754], [-10.408, 5.587, 24.754], [-8.714, 4.034, 24.754], [-12.6, 4.897, 24.754], [-10.906, 3.344, 24.754], [-9.212, 1.79, 24.754], [-9.411, 10.074, 24.754], [-14.791, 4.206, 24.754], [-13.098, 2.653, 24.754], [-11.404, 1.1, 24.754], [-9.71, -0.453, 24.754], [-15.29, 1.963, 24.754], [-13.596, 0.41, 24.754], [-11.902, -1.143, 24.754], [-8.216, 6.277, 24.754], [-14.094, -1.833, 24.754], [-12.4, -3.386, 24.754], [-7.02, 2.481, 24.754]]}, "structure_relaxed_by_DFT": {"cell_angstrom": [[-1.893, 9.836, 0.0], [-7.572, -6.558, 0.0], [0.0, 0.0, 30.254]], "elements": ["F", "F", "F", "F", "F", "F", "F", "Y", "Y", "Y", "Y", "Y", "Y", "Y", "O", "O", "O", "O", "O", "O", "O", "O", "O", "O", "O", "O", "O", "O", "Y", "Y", "Y", "Y", "Y", "Y", "Y", "F", "F", "F", "F", "F", "F", "F", "F", "F", "F", "F", "F", "F", "F", "Y", "Y", "Y", "Y", "Y", "Y", "Y", "O", "O", "O", "O", "O", "O", "O", "O", "O", "O", "O", "O", "O", "O", "Y", "Y", "Y", "Y", "Y", "Y", "Y", "F", "F", "F", "F", "F", "F", "F", "Be", "Be", "Be", "Be", "Be", "Be", "Be", "Be", "Be", "Be", "Be", "Be", "Be", "Be", "Be", "Be", "Be", "Be", "Be", "Be", "Be", "Be", "Be", "Be", "Be", "Be", "Be", "Be", "Be", "Be", "Be", "Be", "Be", "Be", "Be", "Be", "Be", "Be", "Be", "Be", "Be", "Be", "Be", "Be", "Be", "Be", "Be", "Be", "Be", "Be", "Be", "Be", "Be", "Be", "Be", "Be", "Be", "Be", "Be", "Be", "Be", "Be", "Be", "Be", "Be", "Be", "Be", "Be", "Be", "Be", "Be", "Be", "Be", "Be", "Be", "Be"], "positions_angstrom": [[-7.573, -0.001, 5.5], [-5.68, 3.278, 5.5], [-3.787, 6.556, 5.5], [-5.68, -3.28, 5.5], [-3.787, -0.001, 5.5], [-1.894, 3.278, 5.5], [-1.894, 9.835, 5.5], [-5.68, 1.092, 6.562], [-3.786, 4.37, 6.562], [-1.894, 7.649, 6.562], [-3.786, -2.187, 6.562], [-1.894, 1.092, 6.562], [-7.572, -2.187, 6.562], [-7.572, 4.37, 6.562], [-3.787, 2.185, 7.126], [-1.894, 5.464, 7.126], [-7.573, 2.185, 7.126], [-1.894, -1.094, 7.126], [-7.573, -4.373, 7.126], [-5.68, -1.094, 7.126], [-5.68, 5.464, 7.126], [-5.679, 1.092, 8.813], [-3.786, 4.371, 8.813], [-1.893, 7.65, 8.813], [-3.786, -2.187, 8.813], [-1.893, 1.092, 8.813], [-7.572, -2.187, 8.813], [-7.572, 4.371, 8.813], [-3.786, 2.185, 9.375], [-1.893, 5.464, 9.375], [-7.572, 2.185, 9.375], [-1.893, -1.094, 9.375], [-7.572, -4.372, 9.375], [-5.679, -1.094, 9.375], [-5.679, 5.464, 9.375], [-7.572, 0.0, 10.426], [-5.679, 3.279, 10.426], [-3.786, 6.558, 10.426], [-5.679, -3.279, 10.426], [-3.786, 0.0, 10.426], [-1.893, 3.279, 10.426], [0.0, 0.0, 10.426], [-3.781, 2.205, 11.797], [-1.9, 5.475, 11.793], [-7.566, 2.187, 11.789], [-1.9, -1.103, 11.806], [-7.575, -4.378, 11.797], [-5.678, -1.1, 11.783], [-5.672, 5.448, 11.807], [-7.564, 0.008, 12.808], [-5.663, 3.277, 12.831], [-3.786, 6.573, 12.859], [-5.702, -3.303, 12.834], [-3.786, -0.017, 12.827], [-1.881, 3.282, 12.844], [-1.91, 9.836, 12.853], [-5.659, 1.085, 13.386], [-3.751, 4.396, 13.442], [-1.881, 7.664, 13.405], [-3.825, -2.217, 13.402], [-1.904, 1.098, 13.392], [-7.572, -2.172, 13.384], [-7.587, 4.337, 13.407], [-7.562, 0.008, 15.046], [-5.658, 3.274, 15.05], [-3.785, 6.654, 15.122], [-5.75, -3.331, 15.094], [-3.751, -0.035, 15.069], [-1.817, 3.242, 15.123], [-1.963, 9.842, 15.16], [-5.656, 1.092, 15.636], [-3.772, 4.389, 15.673], [-1.838, 7.631, 15.654], [-3.857, -2.226, 15.649], [-1.949, 1.101, 15.654], [-7.563, -2.132, 15.644], [-7.533, 4.319, 15.651], [-3.795, 2.203, 16.573], [-1.882, 5.476, 16.566], [-7.541, 2.162, 16.575], [-2.153, -0.994, 17.041], [-7.414, -4.459, 17.036], [-5.682, -1.083, 16.566], [-5.677, 5.441, 16.552], [-8.647, 7.553, 19.351], [-10.816, 6.885, 19.352], [-9.169, 5.305, 18.652], [-7.409, 3.776, 19.348], [-11.328, 4.594, 19.366], [-9.602, 3.048, 19.357], [-7.926, 1.509, 19.288], [-15.674, 3.254, 19.323], [-13.507, 3.922, 19.336], [-11.758, 2.354, 18.659], [-10.077, 0.808, 19.361], [-10.289, 9.094, 19.317], [-13.986, 1.645, 19.33], [-12.303, 0.122, 19.345], [-10.63, -1.423, 19.334], [-14.494, -0.567, 19.322], [-12.797, -2.131, 19.318], [-12.986, 6.174, 19.292], [-13.292, -4.368, 19.348], [-9.907, 7.825, 21.167], [-12.104, 7.141, 21.155], [-10.403, 5.587, 21.114], [-8.716, 4.043, 21.136], [-12.598, 4.893, 21.137], [-10.898, 3.351, 21.14], [-9.214, 1.797, 21.157], [-9.408, 10.081, 21.153], [-14.788, 4.207, 21.163], [-13.09, 2.652, 21.132], [-11.394, 1.11, 21.126], [-9.709, -0.457, 21.136], [-15.284, 1.966, 21.119], [-13.591, 0.417, 21.155], [-11.905, -1.138, 21.152], [-8.218, 6.278, 21.135], [-14.096, -1.824, 21.148], [-12.397, -3.387, 21.152], [-7.028, 2.488, 21.128], [-8.613, 7.546, 22.954], [-10.805, 6.856, 22.954], [-9.111, 5.302, 22.954], [-7.417, 3.749, 22.954], [-11.303, 4.612, 22.954], [-9.609, 3.059, 22.954], [-7.915, 1.506, 22.954], [-15.687, 3.232, 22.954], [-13.495, 3.922, 22.954], [-11.801, 2.369, 22.954], [-10.107, 0.816, 22.954], [-10.306, 9.099, 22.954], [-13.993, 1.679, 22.954], [-12.299, 0.126, 22.954], [-10.605, -1.428, 22.954], [-14.491, -0.565, 22.954], [-12.797, -2.118, 22.954], [-12.996, 6.165, 22.954], [-13.295, -4.361, 22.954], [-9.908, 7.833, 24.739], [-12.1, 7.143, 24.739], [-10.406, 5.59, 24.739], [-8.712, 4.037, 24.739], [-12.598, 4.9, 24.739], [-10.904, 3.347, 24.739], [-9.21, 1.794, 24.739], [-9.41, 10.077, 24.739], [-14.79, 4.21, 24.739], [-13.096, 2.656, 24.739], [-11.402, 1.103, 24.739], [-9.709, -0.45, 24.739], [-15.288, 1.966, 24.739], [-13.594, 0.413, 24.739], [-11.901, -1.14, 24.739], [-8.214, 6.28, 24.739], [-14.092, -1.83, 24.739], [-12.399, -3.383, 24.739], [-7.019, 2.484, 24.739]]}, "notes_on_the_results": {"warnings": ["The ceramic's top, from which the height is taken, is at its highest F, and 0.34 Å above the bare face's. Of the atoms in its outer 1 Å, 2 of 7 F have risen by 0.33 to 0.34 Å and 5 of 7 F have sunk by 0.13 to 0.15 Å."]}, "run_times": ["search of a film's placings with PET-MAD (160 atoms): 130 s on 16 vCPUs (AMD EPYC).", "r²SCAN+rVV10 relaxation of a slab, 5 runs (76 to 160 atoms): 38 to 540 s each on 16 vCPUs (AMD EPYC, Intel Xeon).", "r²SCAN+rVV10 levels of a slab (160 atoms): 56 s on 16 vCPUs (AMD EPYC)."]}